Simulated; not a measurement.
{"case": "C in place of Si at the interface of SiO₂ on Si(110), abrupt model", "method": "The results below are calculated by density functional theory, and not measured. Each follows the name of its functional. The learned potential PET-MAD relaxed 297 starting structures. From its lowest, r²SCAN in our DFT code (PAW, 500 eV, Gaussian smearing of 0.1 eV) relaxed 23 to 0.02 eV/Å on a shifted 3×3 k-mesh, and gave the listed sites' values on 6×5. The slab has a dipole correction. Its two ends are held, at the distance that PET-MAD's relaxation or else the clean cell gave, unless r²SCAN's stress across it was over 0.3 GPa and so reset that. HSE06, also in our DFT code, ran on the whole cell at r²SCAN's structures. Its value is its difference from r²SCAN on 3×3, added to r²SCAN's. Taking that on 2×2 instead moves the energies and shifts that are given by up to 0.01 eV. For the lower density, only each region's lowest site, and any undistorted rival of a distorted one, were relaxed again by r²SCAN in a wider cell, with spin where they had it and values on 3×3. The meshes leave a change of under about 0.03 eV between the densities unresolved. A site has spin only where a moment is given. Nothing has spin–orbit coupling.", "check_against_measurements": "This method failed its check against measurements: at Si/SiO₂, r²SCAN missed six segregation energies from silicon's interior by 0.46 eV (root mean square), binding all five donors and acceptors 0.4 to 0.5 eV too weakly, and HSE06 did no better. Four energies that involve the oxide's interior put the dopant 2.5 to 4.6 eV too high there, and five potential steps missed measured changes in the band offset, mostly at unknown densities of dopant, by 1.06 eV, against 0.64 eV for guessing no change. No measurement tested the offsets themselves, which site is lowest, or any interface but SiO₂ on Si and on SiC.", "numerical_checks": "In 13 cases at insulators, r²SCAN single points in VASP came within 0.06 eV of our DFT code's for one segregation energy each and any shift, and a finer k-mesh moved those by up to 0.03 eV. A longer search found one lower site for that energy, of N by 0.18 eV, and a form of Se in Si that only a dense sheet can take.", "limits": "This is one ordered interface at 0 K, with one dopant atom in each cell. It has no steps, dislocations, vacancies, clusters or second phases, which can dominate a real sample, and nothing tests whether so much of the dopant would dissolve.", "interface": "Calculated figures here are r²SCAN's, unless another method is named. The slab has 30 Å of Si(110), at r²SCAN's lattice constant (a = 5.444 Å), under 16 Å of SiO₂. The oxide is one small network of SiO₄ tetrahedra, of about 2.2 g/cm³ on average, which stands in for the glass but repeats with the cell. The middle of its widest cage is about 2.9 Å from the nearest atom. No bond dangles, and hydrogen closes both outer faces. The cell has six Si atoms that bond both to O and to the semiconductor, with which they are counted. They lie in one plane, and each has one O neighbour. It is from 176 networks that were annealed by switching bonds under a model of springs. Of the denser ones with this bonding, the learned potential PET-MAD picked and annealed four of low energy, and r²SCAN's energies chose among those. A real interface has many local structures, and this is only one. It was relaxed in r²SCAN with its top free, and its outer atoms at both ends are held from then on. Two dozen coolings of 3 ps with PET-MAD, which began at 700 to 1900 K, all returned to it.", "definitions": "The segregation energy is that of the cell with C on the lowest site found at the interface, less that with it on the lowest found in one side's interior, both in place of Si. It is negative where the dopant prefers the interface, which reaches from about 4.8 Å under the boundary to 3.0 Å over it. The boundary is the height at which Si, below, meets SiO₂. The energies in sites count from that lowest site at the interface. Every cell is neutral and has one dopant, so in an interior too the dopants form a sheet. Its carriers can pass to the other side, 1 to 2 nm away, so that reference isn't a bulk crystal's at a set Fermi level. The shift, or potential step, is the rise that the dopant gives to the bands of SiO₂ against those of Si, from the electrostatic potential at each side's deep atoms. C was also tried in place of O or as an interstitial, with DFT only where the potential put that near the lowest. Sites that replace different atoms are compared at the chemical potentials that the crystals Si and SiO₂ set, which is the oxygen-poor limit, with silica or germania in the quartz form.", "dopant_density_in_1e14_per_cm2": 1.59, "segregation_energy_eV": {"from the interior of Si": {"r2SCAN": -0.32, "HSE06": -0.31}, "from the interior of SiO₂": {"r2SCAN": null, "HSE06": null}}, "potential_step_eV": {"r2SCAN": 0.03, "HSE06": 0.04}, "lowest_site_at_the_interface": {"relaxed_in": "r2SCAN", "place": "the second atomic layer of Si", "sort": "in place of Si", "height_over_the_boundary_A": -2.6, "neighbours": "4 Si at 1.96 to 2.06 Å", "replaces_atom": 8}, "partition_energy_eV": {"inside SiO₂ less inside Si": {"r2SCAN": null, "HSE06": null}}, "at_a_lower_density_in_r2SCAN": {"dopant_density_in_1e14_per_cm2": 0.8, "segregation_energy_eV": {"from the interior of Si": -0.26, "from the interior of SiO₂": null}, "potential_step_eV": 0.02, "neighbours_at_the_interface": "4 Si at 1.97 to 2.06 Å"}, "sites": [{"relaxed_in": "r2SCAN", "place": "the interior of Si", "sort": "in place of Si", "height_over_the_boundary_A": -14.1, "neighbours": "4 Si at 1.99 to 2.04 Å", "replaces_atom": 44, "counts_as_the_interface": false, "energy_eV": {"r2SCAN": 0.32, "HSE06": 0.31}}, {"relaxed_in": "r2SCAN", "place": "the fifth atomic layer of Si", "sort": "in place of Si", "height_over_the_boundary_A": -8.4, "neighbours": "4 Si at 1.99 to 2.03 Å", "replaces_atom": 26, "counts_as_the_interface": false, "energy_eV": {"r2SCAN": 0.29}}, {"relaxed_in": "r2SCAN", "place": "the third atomic layer of Si", "sort": "in place of Si", "height_over_the_boundary_A": -4.6, "neighbours": "4 Si at 1.97 to 2.02 Å", "replaces_atom": 17, "counts_as_the_interface": true, "energy_eV": {"r2SCAN": 0.16}, "potential_step_eV": {"r2SCAN": -0.01}}, {"relaxed_in": "r2SCAN", "place": "the second atomic layer of Si", "sort": "in place of Si", "height_over_the_boundary_A": -2.7, "neighbours": "4 Si at 1.97 to 2.05 Å", "replaces_atom": 12, "counts_as_the_interface": true, "energy_eV": {"r2SCAN": 0.25}, "potential_step_eV": {"r2SCAN": 0.07}}, {"relaxed_in": "r2SCAN", "place": "the second atomic layer of Si", "sort": "in place of Si", "height_over_the_boundary_A": -2.6, "neighbours": "4 Si at 1.96 to 2.06 Å", "replaces_atom": 8, "counts_as_the_interface": true, "energy_eV": {"r2SCAN": 0.0, "HSE06": 0.0}, "potential_step_eV": {"r2SCAN": 0.03, "HSE06": 0.04}}, {"relaxed_in": "r2SCAN", "place": "the second atomic layer of Si", "sort": "in place of Si", "height_over_the_boundary_A": -2.6, "neighbours": "4 Si at 1.97 to 2.05 Å", "replaces_atom": 10, "counts_as_the_interface": true, "energy_eV": {"r2SCAN": 0.18}, "potential_step_eV": {"r2SCAN": 0.11}}, {"relaxed_in": "r2SCAN", "place": "the first atomic layer of Si", "sort": "in place of Si", "height_over_the_boundary_A": -1.2, "neighbours": "3 Si at 1.86 to 1.87 Å", "replaces_atom": 1, "moved_off_that_site_A": 0.9, "largest_move_of_another_atom_A": 1.2, "counts_as_the_interface": true, "energy_eV": {"r2SCAN": 0.39}, "potential_step_eV": {"r2SCAN": 0.25}}, {"relaxed_in": "r2SCAN", "place": "the interior of SiO₂", "sort": "in place of Si", "height_over_the_boundary_A": 6.2, "neighbours": "4 O at 1.37 to 1.40 Å", "replaces_atom": 116, "counts_as_the_interface": false, "energy_eV": {"r2SCAN": 5.57, "HSE06": 5.17}, "raises_the_upper_ends_levels_against_the_lowers_by_eV": {"r2SCAN": 0.2}}, {"relaxed_in": "r2SCAN", "place": "the interior of SiO₂", "sort": "in place of O", "height_over_the_boundary_A": 7.3, "neighbours": "2 Si at 1.80 to 1.84 Å", "replaces_atom": 150, "counts_as_the_interface": false, "energy_eV": {"r2SCAN": 3.45}, "raises_the_upper_ends_levels_against_the_lowers_by_eV": {"r2SCAN": 0.15}}], "change_in_an_electrons_potential_energy": {"about": "In r²SCAN, with the dopant on that lowest site: the median over the other atoms in slices of 4 Å, against the deep atoms of Si.", "height_over_the_boundary_A": [-30, -27, -23, -18, -13, -9, -5, -2, 2, 6, 10, 14, 16], "eV": [0.0, 0.0, 0.0, 0.0, 0.0, 0.01, -0.01, -0.04, 0.0, 0.03, 0.03, 0.04, 0.03]}, "why_null": ["For r²SCAN's segregation energy from SiO₂, HSE06's segregation energy from SiO₂, r²SCAN's partition energy, HSE06's partition energy and the lower density's energy from SiO₂: such values for the interior of SiO₂ missed measurements by 2.5 eV or more, so the calculated energies in the oxide are given only in sites."], "structures": {"about": "Cartesian positions in Å, both relaxed in r²SCAN. The doped one has the lowest site at the interface, and began from PET-MAD's relaxed structure. Atoms count from 1.", "cell": [[6.668, 0.0, 0.0], [0.0, 9.4299, 0.0], [0.0, 0.0, 60.9829]], "boundary_z": 37.24, "held_atoms": [91, 92, 93, 94, 95, 96, 97, 98, 99, 100, 101, 102, 104, 106, 117, 118, 125, 126, 127, 128, 137, 143, 154, 155, 166], "clean": ["Si 4.571 6.279 36.645", "Si 4.229 8.581 36.469", "Si 6.435 0.035 36.541", "Si 2.240 3.144 36.678", "Si 2.342 5.548 36.614", "Si 6.650 2.376 36.576", "Si 3.304 2.419 34.663", "Si 5.580 3.126 34.613", "Si 3.209 0.052 34.579", "Si 1.186 6.282 34.656", "Si 5.652 5.469 34.716", "Si 0.985 8.660 34.629", "Si 2.216 3.166 32.716", "Si 4.475 6.299 32.797", "Si 4.385 8.659 32.703", "Si 2.254 5.518 32.715", "Si 6.608 0.000 32.681", "Si 0.001 2.353 32.690", "Si 5.564 5.518 30.839", "Si 5.549 3.158 30.787", "Si 1.079 8.649 30.774", "Si 1.122 6.297 30.797", "Si 3.300 0.005 30.772", "Si 3.328 2.365 30.798", "Si 4.448 6.295 28.897", "Si 4.425 8.651 28.858", "Si 6.644 0.012 28.855", "Si 2.217 3.151 28.871", "Si 2.225 5.507 28.873", "Si 6.659 2.371 28.864", "Si 3.327 2.365 26.945", "Si 5.549 3.153 26.941", "Si 3.319 0.007 26.935", "Si 1.109 6.295 26.949", "Si 5.553 5.510 26.962", "Si 1.097 8.653 26.938", "Si 2.216 3.151 25.020", "Si 4.441 6.294 25.031", "Si 4.435 8.651 25.015", "Si 2.218 5.509 25.023", "Si 6.657 0.008 25.014", "Si 6.661 2.366 25.018", "Si 5.551 5.508 23.102", "Si 5.550 3.151 23.094", "Si 1.103 8.651 23.092", "Si 1.106 6.293 23.097", "Si 3.326 0.007 23.091", "Si 3.328 2.364 23.095", "Si 4.440 6.293 21.175", "Si 4.439 8.650 21.168", "Si 6.661 0.006 21.167", "Si 2.217 3.149 21.170", "Si 2.217 5.507 21.172", "Si 6.662 2.364 21.169", "Si 3.329 2.363 19.245", "Si 5.552 3.149 19.244", "Si 3.329 0.005 19.243", "Si 1.107 6.292 19.246", "Si 5.552 5.506 19.248", "Si 1.106 8.649 19.244", "Si 2.219 3.148 17.320", "Si 4.442 6.291 17.322", "Si 4.441 8.648 17.319", "Si 2.219 5.505 17.321", "Si 6.664 0.004 17.319", "Si 6.664 2.362 17.320", "Si 5.553 5.504 15.397", "Si 5.554 3.147 15.395", "Si 1.108 8.648 15.395", "Si 1.108 6.290 15.396", "Si 3.331 0.003 15.394", "Si 3.331 2.361 15.396", "Si 4.443 6.289 13.471", "Si 4.443 8.647 13.470", "Si 6.666 0.003 13.470", "Si 2.220 3.146 13.470", "Si 2.220 5.503 13.471", "Si 6.666 2.360 13.471", "Si 3.333 2.359 11.547", "Si 5.555 3.145 11.547", "Si 3.332 0.002 11.546", "Si 1.109 6.289 11.547", "Si 5.555 5.502 11.547", "Si 1.110 8.646 11.547", "Si 2.221 3.145 9.626", "Si 4.443 6.288 9.626", "Si 4.446 8.644 9.626", "Si 2.223 5.501 9.627", "Si 6.666 0.002 9.626", "Si 0.001 2.357 9.626", "Si 5.557 5.501 7.713", "Si 5.557 3.143 7.713", "Si 1.111 8.644 7.713", "Si 1.111 6.287 7.713", "Si 3.334 0.000 7.713", "Si 3.334 2.357 7.713", "H 4.857 5.996 6.500", "H 6.257 2.648 6.500", "H 0.411 9.139 6.500", "H 1.811 5.792 6.500", "H 4.034 8.935 6.500", "H 2.634 2.852 6.500", "Si 4.274 1.048 41.180", "Si 6.272 7.637 53.025", "Si 4.802 2.743 46.006", "Si 1.332 0.347 51.787", "Si 0.425 6.705 47.900", "Si 3.953 4.402 43.784", "Si 2.494 8.519 49.244", "Si 0.577 8.476 45.537", "Si 4.828 5.593 39.703", "Si 6.190 1.071 43.746", "Si 1.871 2.492 42.396", "Si 2.249 1.293 47.078", "Si 6.578 4.804 42.022", "Si 1.967 6.720 43.481", "Si 3.644 4.397 51.388", "Si 1.376 5.058 53.202", "Si 4.918 6.892 50.216", "Si 0.308 3.654 47.938", "Si 3.022 7.815 40.930", "Si 0.970 3.230 50.886", "Si 4.476 2.793 38.754", "Si 1.809 8.033 38.304", "H 2.606 0.671 52.447", "H 4.770 3.609 51.876", "H 1.354 4.396 54.510", "H 5.333 7.725 54.144", "O 3.150 8.764 37.726", "O 1.012 1.420 43.235", "O 1.479 2.662 47.446", "O 5.158 1.238 42.516", "O 6.112 6.730 49.164", "O 3.151 2.434 37.880", "O 2.795 1.695 41.339", "O 1.851 7.340 48.343", "O 2.905 5.140 52.645", "O 1.627 7.459 44.861", "O 4.143 4.142 39.559", "O 6.168 5.502 40.614", "O 6.495 7.634 46.705", "O 0.851 3.527 41.676", "O 5.483 7.236 51.678", "O 4.911 1.679 39.835", "O 5.569 3.108 47.370", "O 1.568 8.754 50.550", "O 3.301 5.856 43.693", "O 0.481 8.817 37.865", "O 3.603 1.708 46.306", "O 6.211 9.009 44.397", "O 5.806 2.084 44.934", "O 5.246 4.325 42.812", "O 2.604 0.478 48.426", "O 0.521 4.199 52.108", "O 0.326 9.074 52.838", "O 2.570 3.403 50.676", "O 1.343 0.333 46.149", "O 1.835 8.144 39.901", "O 2.863 3.289 43.377", "O 5.754 3.048 37.795", "O 0.614 5.165 47.426", "O 4.194 8.904 40.903", "O 3.713 6.426 40.514", "O 0.188 3.654 49.548", "O 2.327 7.825 42.374", "O 0.743 6.530 53.349", "O 4.311 4.130 45.334", "O 1.723 6.467 37.855", "O 0.627 1.699 51.241", "O 3.970 8.090 49.709", "O 5.160 6.146 38.209", "O 4.092 5.506 50.300", "O 0.724 5.819 42.975"], "doped": ["Si 4.602 6.183 36.692", "Si 4.360 8.520 36.549", "Si 6.507 0.088 36.547", "Si 2.212 3.203 36.681", "Si 2.326 5.600 36.699", "Si 6.484 2.464 36.340", "Si 3.614 2.538 34.792", "C 5.584 3.148 34.744", "Si 3.305 0.105 34.737", "Si 1.143 6.208 34.748", "Si 5.642 5.148 34.826", "Si 1.052 8.632 34.731", "Si 2.218 3.172 32.970", "Si 4.495 6.238 32.989", "Si 4.439 8.621 32.903", "Si 2.270 5.509 32.845", "Si 6.605 0.096 32.896", "Si -0.114 2.480 33.155", "Si 5.559 5.529 31.015", "Si 5.540 3.176 31.103", "Si 1.080 8.710 30.989", "Si 1.104 6.341 30.985", "Si 3.322 -0.003 30.988", "Si 3.304 2.362 31.036", "Si 4.439 6.312 29.089", "Si 4.430 8.666 29.063", "Si 6.649 0.034 29.063", "Si 2.208 3.168 29.107", "Si 2.214 5.534 29.075", "Si 6.647 2.387 29.147", "Si 3.316 2.386 27.175", "Si 5.543 3.169 27.202", "Si 3.318 0.028 27.148", "Si 1.102 6.311 27.151", "Si 5.548 5.525 27.166", "Si 1.098 8.670 27.148", "Si 2.210 3.167 25.245", "Si 4.435 6.309 25.240", "Si 4.433 8.668 25.230", "Si 2.212 5.524 25.231", "Si 6.655 0.025 25.229", "Si 6.653 2.382 25.265", "Si 5.546 5.522 23.316", "Si 5.546 3.164 23.331", "Si 1.100 8.667 23.308", "Si 1.101 6.309 23.308", "Si 3.323 0.021 23.307", "Si 3.322 2.379 23.320", "Si 4.436 6.305 21.389", "Si 4.436 8.663 21.385", "Si 6.658 0.020 21.385", "Si 2.213 3.162 21.393", "Si 2.213 5.520 21.387", "Si 6.657 2.377 21.401", "Si 3.325 2.374 19.468", "Si 5.549 3.160 19.471", "Si 3.326 0.016 19.461", "Si 1.103 6.303 19.462", "Si 5.548 5.517 19.465", "Si 1.103 8.661 19.462", "Si 2.216 3.157 17.541", "Si 4.439 6.300 17.539", "Si 4.438 8.658 17.538", "Si 2.215 5.515 17.539", "Si 6.661 0.014 17.537", "Si 6.660 2.372 17.545", "Si 5.551 5.512 15.615", "Si 5.551 3.155 15.617", "Si 1.105 8.656 15.614", "Si 1.106 6.298 15.613", "Si 3.329 0.011 15.613", "Si 3.328 2.369 15.617", "Si 4.441 6.295 13.690", "Si 4.441 8.653 13.690", "Si 6.664 0.009 13.689", "Si 2.219 3.152 13.690", "Si 2.218 5.509 13.690", "Si 6.663 2.366 13.693", "Si 3.332 2.363 11.768", "Si 5.554 3.149 11.768", "Si 3.331 0.006 11.766", "Si 1.108 6.293 11.766", "Si 5.554 5.506 11.767", "Si 1.109 8.650 11.767", "Si 2.221 3.147 9.845", "Si 4.443 6.290 9.845", "Si 4.445 8.646 9.846", "Si 2.223 5.503 9.846", "Si 6.666 0.004 9.845", "Si 0.000 2.360 9.847", "Si 5.557 5.501 7.932", "Si 5.557 3.143 7.932", "Si 1.111 8.644 7.932", "Si 1.111 6.287 7.932", "Si 3.334 0.000 7.932", "Si 3.334 2.357 7.932", "H 4.857 5.996 6.720", "H 6.257 2.648 6.720", "H 0.411 9.139 6.720", "H 1.811 5.792 6.720", "H 4.034 8.935 6.720", "H 2.634 2.852 6.720", "Si 4.332 1.033 41.140", "Si 6.272 7.637 53.025", "Si 4.832 2.704 46.001", "Si 1.332 0.347 51.787", "Si 0.422 6.700 47.892", "Si 4.006 4.390 43.808", "Si 2.490 8.513 49.245", "Si 0.600 8.471 45.528", "Si 4.858 5.560 39.739", "Si 6.242 1.060 43.714", "Si 1.935 2.479 42.397", "Si 2.267 1.286 47.076", "Si 6.633 4.787 42.050", "Si 2.024 6.710 43.506", "Si 3.644 4.397 51.388", "Si 1.376 5.058 53.202", "Si 4.918 6.890 50.215", "Si 0.333 3.642 47.932", "Si 3.068 7.807 40.951", "Si 0.972 3.229 50.887", "Si 4.400 2.768 38.711", "Si 1.888 8.150 38.345", "H 2.606 0.671 52.447", "H 4.770 3.609 51.876", "H 1.354 4.396 54.510", "H 5.333 7.725 54.144", "O 3.341 8.709 37.850", "O 1.078 1.413 43.247", "O 1.524 2.671 47.443", "O 5.256 1.249 42.447", "O 6.104 6.733 49.152", "O 2.979 2.457 37.969", "O 2.857 1.680 41.339", "O 1.847 7.333 48.344", "O 2.905 5.140 52.645", "O 1.670 7.455 44.879", "O 4.185 4.106 39.577", "O 6.194 5.484 40.652", "O 6.506 7.629 46.688", "O 0.908 3.516 41.687", "O 5.483 7.236 51.678", "O 4.904 1.637 39.748", "O 5.612 3.053 47.361", "O 1.563 8.753 50.549", "O 3.357 5.846 43.726", "O 0.696 9.136 37.898", "O 3.630 1.673 46.304", "O 6.256 8.995 44.363", "O 5.815 2.056 44.902", "O 5.310 4.314 42.853", "O 2.606 0.469 48.427", "O 0.521 4.199 52.108", "O 0.326 9.074 52.838", "O 2.572 3.399 50.679", "O 1.346 0.337 46.150", "O 1.873 8.186 39.946", "O 2.926 3.279 43.375", "O 5.570 3.020 37.607", "O 0.608 5.159 47.421", "O 4.259 8.877 40.920", "O 3.725 6.402 40.519", "O 0.201 3.648 49.542", "O 2.388 7.813 42.401", "O 0.743 6.530 53.349", "O 4.343 4.106 45.360", "O 1.664 6.612 37.845", "O 0.626 1.699 51.243", "O 3.964 8.086 49.714", "O 5.211 6.103 38.250", "O 4.095 5.503 50.299", "O 0.788 5.805 42.993"]}, "run_times": ["r²SCAN relaxation in our DFT code, 39 runs (173 to 346 atoms): 79 to 756 s each on 16 vCPUs (AMD EPYC).", "search of the dopant's sites with the learned potential PET-MAD (173 atoms): 1,212 s on 16 vCPUs (AMD EPYC).", "r²SCAN single point in our DFT code, 26 runs (2 to 346 atoms): 4 to 508 s each on 16 vCPUs (AMD EPYC).", "HSE06 single point in our DFT code, 4 runs (173 atoms): 124 to 165 s each on 32 vCPUs (AMD EPYC).", "HSE06 single point in our DFT code, 4 runs (173 atoms): 108 to 115 s each on 16 vCPUs (AMD EPYC).", "r²SCAN band edges of a bulk crystal in our DFT code, 2 runs (2 atoms): 4 to 5 s each on 16 vCPUs (AMD EPYC).", "HSE06 band edges of a bulk crystal in our DFT code (2 atoms): 6 s on 16 vCPUs (AMD EPYC)."]}